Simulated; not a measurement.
{"formula": "CaB6", "space_group": "Pm-3m", "property": "the elastic constants, and the bulk, shear and Young's moduli", "method": {"name": "small strains, starting from the crystal as relaxed in r²SCAN", "program": "VASP 6.6.1", "run_in": "r²SCAN", "as_run": ["VASP strained the relaxed crystal, in r²SCAN."], "in_general": "The cell is strained slightly along each independent direction, its atoms are relaxed, and the elastic constants are read from the stresses, in the ground state's own method and magnetic order. The moduli are Hill's means for a dense polycrystal at 0 K. They say how a perfect crystal gives at first, and nothing of when it yields or breaks. Our DFT code, VASP or ABINIT gives the forces and stresses, and our own scripts fit the constants to them. Outside our DFT code they also relax the atoms, and they correct VASP's stress for its cutoff."}, "notes": ["VASP strained the relaxed crystal, in r²SCAN."], "caution": "Some of these results are doubtful; see the notes after them.", "structure": {"cell": {"a": 4.135}, "sites": [["Ca", "1a", 0, 0, 0], ["B", "6f", 0.2016, 0.5, 0.5]], "relaxed_in": "r²SCAN", "starting_structure": "a measured one from the Crystallography Open Database"}, "values": {"bulk_modulus_in_GPa": 155, "shear_modulus_in_GPa": 92, "Young's_modulus_in_GPa": 231}, "notes_on_the_results": {"notes": ["Elastic constants in GPa (atoms relaxed under strains of about 2%): C₁₁ = 453, C₁₂ = 5.7, C₄₄ = 46.2.", "A polycrystal, by Hill's mean: bulk modulus 155 GPa, shear modulus 92.4 GPa, Young's modulus 231 GPa, Poisson's ratio 0.25. The crystal is so anisotropic that the mean is only a rough guide, since Reuss's and Voigt's bounds put the shear modulus between 67.7 and 117 GPa."]}, "run_times": {"this_calculation": ["The learned potential PET-OMat, finite-difference Hessian to precondition DFT's relaxation, 2 runs (7 atoms): 10 to 11 s each on 4 vCPUs (Intel Xeon).", "VASP, r²SCAN relaxation in a fixed cell for the elastic constants, 2 runs (7 atoms, 16×16×16 k-mesh, 3 steps): 6.0 to 6.3 min each on 16 vCPUs (Intel Xeon).", "Together these used 3.3 vCPU-hours."]}}